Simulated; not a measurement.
{"formula": "Li2Tl2PuS4", "space_group": "C2/m", "property": "orbital make-up of the electronic states", "method": {"name": "r²SCAN, with Löwdin's projections of the states", "program": "our DFT code", "known_error": "In our tests on 61 crystals, our DFT code and VASP agreed within 0.05 eV on a centre and 1 point on a share nine times in ten, but another choice of orbitals often changes a share by 10 to 60% of itself, and typically moves a centre by 0.1 eV, or by 0.3 for an early metal's d and 0.7 for a metal's p."}, "notes": ["Our DFT code projects the states on free atoms' orbitals, made orthogonal by Löwdin's method, and our own script averages over energy, so counts and shares are approximate.", "A shell's centre is the mean energy of the middle 80% of its filled states, over all its element's atoms, and its marks are the means around their 10% and 90% points. Its count includes its share of the bonds, so a formally empty shell has one too.", "Energies are from the valence-band top, and states are counted down to −12 eV, or −17 for Tl 6s, Tl 6p, Pu 6d and S 3p. A shell may have gaps between its marks, so its centre is a mean and needn't be a level. Weight in a distant band can pull a mark far out, and the centre too.", "In reality the 5f states of Pu are much changed by spin–orbit coupling and by correlation, which are left out, so their figures are only a rough guide.", "The shares of the highest filled and the lowest empty state are means over any states that are degenerate with them. Those within 0.3 eV can differ, since a flatter band nearby can outweigh that state.", "The rest of the states lies in shells that aren't named, such as most elements' outer s, or in no orbital, as between the atoms. Most metals' empty p shells aren't projected on, so their neighbours' counts and shares take in part of that weight.", "The d shell of Pu is wide enough to take in part of the neighbours' states, so its weight in the filled states can be too high.", "These states are calculated without spin–orbit coupling, which would split Tl 6p.", "The remaining notes are on the crystal's structure and ground state.", "A partly filled 5f shell has several states in r²SCAN, and a calculation can end in one that is up to 0.1 eV per atom above the lowest, with another gap and another ranking of the magnetic orders.", "r²SCAN puts the filled 5f levels of plutonium too high and the empty ones too low, so the real gap may be much wider than r²SCAN's.", "With spin–orbit coupling a gap in r²SCAN is usually too narrow, so it needn't be nearer the real one than the gap without.", "r²SCAN can choose the wrong magnetic order, or give one to a crystal that really has none."], "caution": "The crystal's structure or ground state is in some doubt; see the notes after the results.", "values": {"filled_shells": {"Tl 6s": {"electrons_per_atom": 1.9, "centre_eV": -4.42, "lower_mark_eV": -5.7, "upper_mark_eV": -1.1}, "Tl 6p": {"electrons_per_atom": 0.8, "centre_eV": null, "lower_mark_eV": null, "upper_mark_eV": -1.4}, "Pu 6d": {"electrons_per_atom": 2.4, "centre_eV": null, "lower_mark_eV": null, "upper_mark_eV": -1.7}, "Pu 5f": {"electrons_per_atom": 5.1, "centre_eV": -1.48, "lower_mark_eV": -2.4, "upper_mark_eV": -0.6}, "S 3p": {"electrons_per_atom": 4.7, "centre_eV": -2.02, "lower_mark_eV": -3.5, "upper_mark_eV": -0.9}}, "shares_within_0.3_eV_of_the_valence_band_top_percent": {"Pu 5f": 54, "S 3p": 36, "Tl 6s": 6, "Tl 6p": 1, "Pu 6d": 1, "the rest": 2}, "shares_within_0.3_eV_of_the_conduction_band_bottom_percent": {"Pu 5f": 83, "S 3p": 11, "Tl 6p": 3, "Pu 6d": 1, "Tl 6s": 1, "the rest": 2}, "shares_of_the_highest_filled_state_percent": {"Pu 5f": 59, "S 3p": 31, "Tl 6s": 9, "the rest": 1}, "shares_of_the_lowest_empty_state_percent": {"Pu 5f": 90, "S 3p": 5, "Tl 6p": 4, "the rest": 1}, "other_spins_edge_below_the_valence_band_top_eV": 0.29, "other_spins_edge_above_the_conduction_band_bottom_eV": 1.18, "top_and_bottom_have_opposite_spins": false}, "structure": {"cell": {"a": 14.76, "b": 4.098, "c": 7.407, "beta": 110.7}, "sites": [["Li", "4i", 0.3177, 0, 0.0124], ["Tl", "4i", 0.1399, 0, 0.5599], ["Pu", "2a", 0, 0, 0], ["S", "4i", 0.1957, 0, 0.1703], ["S", "4i", 0.4842, 0, 0.227]], "relaxed_in": "r²SCAN", "starting_structure": "a calculated one from the Alexandria database"}, "ground_state": {"method": "r²SCAN", "program": "our DFT code", "energy_above_hull_meV_per_atom": 27, "magnetic_order": "ferromagnetic"}, "notes_on_the_results": {"notes": ["Part of Tl 6p lies far down, among the s bands, which pull its lower mark down to −11.8 eV, and can pull its centre too, which comes out at −3.90 eV, so neither is given as a value.", "Part of Pu 6d lies far down, among the s bands, which pull its lower mark down to −12.0 eV, and can pull its centre too, which comes out at −4.66 eV, so neither is given as a value.", "The remaining notes are on the crystal's structure and ground state.", "The ground state's moments on plutonium are the spins alone, without the orbital moments that spin–orbit coupling brings. The real moments on plutonium, and their order, may be quite different, or they may vanish."]}, "run_times": {"this_property": ["Our DFT code, r²SCAN single point with density of states (9 atoms, 320 k-points, 1,568-point k-mesh for the density of states, spin-polarised): 95 s on 16 vCPUs (Intel Xeon)."]}}